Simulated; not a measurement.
{"formula": "SrRuO3", "space_group": "Pnma", "property": "shifts of the vibrations at Γ with pressure", "method": {"name": "harmonic modes at Γ, from force constants by displacements in r²SCAN, in cells with 2% less and more volume, with the shape and atoms relaxed, in the same magnetic order", "program": "The DFT code, with our own scripts for the modes and their slopes", "known_error": "In our only test on a metal, Sb, the slope was nearly twice the measured one, while in 14 insulators without moments, half of 62 measured slopes, all under 10 cm⁻¹ per GPa, were met within 0.4."}, "notes": ["A Grüneisen parameter is −d ln ν/d ln V, and a slope is that times the frequency over the bulk modulus, both at zero pressure and 0 K.", "In our tests, two codes' Grüneisen parameters differed by up to 0.15 for lines above 170 cm⁻¹, and mostly by up to 0.4 for those from 90 to 150, and none under 90 was compared. For a line near 90 cm⁻¹ that pressure softens fast, they were −5.9 and −4.4.", "The k-points can move a metal's low modes far: in our tests a denser mesh raised one by half in one metal, and made a large imaginary one real in another.", "The remaining notes are on the crystal's structure and ground state.", "Without a U, r²SCAN can turn an insulating oxide or halide with moments into a metal.", "r²SCAN can give a metal moments that are too large, or that the real one lacks, and can choose the wrong order."], "caution": "The crystal's structure or ground state is in some doubt; see the notes after the results.", "structure": {"cell": {"a": 5.543, "b": 7.848, "c": 5.579}, "sites": [["Sr", "4c", 0.0227, 0.25, 0.4968], ["Ru", "4a", 0, 0, 0], ["O", "4c", 0.4957, 0.25, 0.556], ["O", "8d", 0.2206, 0.5291, 0.7208]], "relaxed_in": "r²SCAN", "starting_structure": "a calculated one from the Materials Project"}, "values": {"highest_mode_slope_cm-1_per_GPa": 7.9, "highest_mode_gruneisen_parameter": 2.37, "least_gruneisen_parameter_of_modes_from_50_cm-1": 0.36, "modes": [{"frequency_cm-1": 94, "symmetry": "Ag", "allowed_in": "Raman", "gruneisen_parameter": 1.7, "slope_cm-1_per_GPa": 0.8, "kinetic_energy_and_motion": "Sr 85%"}, {"frequency_cm-1": 129, "symmetry": "Ag", "allowed_in": "Raman", "gruneisen_parameter": 2.0, "slope_cm-1_per_GPa": 1.3, "kinetic_energy_and_motion": "O 63%, Sr 37%"}, {"frequency_cm-1": 171, "symmetry": "Ag", "allowed_in": "Raman", "gruneisen_parameter": 1.57, "slope_cm-1_per_GPa": 1.4, "kinetic_energy_and_motion": "Sr 71%, O 29%"}, {"frequency_cm-1": 189, "symmetry": "Au", "allowed_in": "neither Raman nor infrared", "gruneisen_parameter": 0.36, "slope_cm-1_per_GPa": 0.4, "kinetic_energy_and_motion": "Ru 91%"}, {"frequency_cm-1": 231, "symmetry": "Ag", "allowed_in": "Raman", "gruneisen_parameter": 0.6, "slope_cm-1_per_GPa": 0.7, "kinetic_energy_and_motion": "O 99%"}, {"frequency_cm-1": 262, "symmetry": "Ag", "allowed_in": "Raman", "gruneisen_parameter": 1.71, "slope_cm-1_per_GPa": 2.4, "kinetic_energy_and_motion": "O 94%"}, {"frequency_cm-1": 399, "symmetry": "Ag", "allowed_in": "Raman", "gruneisen_parameter": 1.07, "slope_cm-1_per_GPa": 2.2, "kinetic_energy_and_motion": "O 100%"}, {"frequency_cm-1": 590, "symmetry": "Ag", "allowed_in": "Raman", "gruneisen_parameter": 2.78, "slope_cm-1_per_GPa": 8.7, "kinetic_energy_and_motion": "O 100%; stretches Ru–O"}, {"frequency_cm-1": 601, "symmetry": "B1g", "allowed_in": "Raman", "gruneisen_parameter": 2.76, "slope_cm-1_per_GPa": 8.7, "kinetic_energy_and_motion": "O 100%; stretches Ru–O"}, {"frequency_cm-1": 630, "symmetry": "B3g", "allowed_in": "Raman", "gruneisen_parameter": 2.37, "slope_cm-1_per_GPa": 7.9, "kinetic_energy_and_motion": "O 100%; stretches Ru–O"}], "other_modes_as_cm-1_and_gruneisen_parameter": [[100, 2.1], [108, 1.1], [113, 2.1], [120, 2.1], [125, 1.6], [128, 0.5], [146, 1.1], [147, 1.1], [150, 2.0], [154, 2.3], [156, 1.8], [156, 2.1], [162, 2.0], [170, 1.9], [223, 2.02], [239, 1.83], [252, 1.23], [254, 1.31], [266, 1.24], [267, 1.32], [277, 1.9], [279, 0.85], [284, 1.51], [285, 1.33]], "bulk_modulus_GPa": 190, "percent_change_of_axes_for_1_percent_of_volume": {"a": 0.38, "b": 0.32, "c": 0.3}}, "measured": ["Measured: bulk modulus 192 GPa (orthorhombic perovskite, powder, 300 K, high-pressure XRD equation of state).", "Measured: bulk modulus 171.7 GPa (polycrystal, 97% dense, ultrasonic pulse-echo)."], "ground_state": {"method": "r²SCAN", "program": "dft", "energy_above_hull_meV_per_atom": 0, "magnetic_order": "ferromagnetic"}, "notes_on_the_results": {"notes": ["23 more frequencies, from 289 to 594 cm⁻¹, aren't listed.", "A separate calculation of its harmonic spectrum, by frozen waves, found no imaginary mode at its own wavevectors.", "The remaining notes are on the crystal's structure and ground state.", "The ground state leaves out spin–orbit coupling, which is strong on Ru, and can change or remove the moments, and with them the order and any gap."]}, "run_times": {"this_property": ["r²SCAN relaxation in a fixed cell, 8 runs (20 atoms, 392 k-points, spin-polarised): from 67 s (2 steps) to 4.9 min (6 steps) on 16 vCPUs, summing to 25 min.", "r²SCAN finite-difference Γ-point phonons with their ground state, 3 runs (20 atoms, 392 k-points, spin-polarised): 20 to 45 min each on 16 vCPUs, summing to 88 min.", "Together these used 30 vCPU-hours."]}}